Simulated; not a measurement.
{"fragment": "Ir(CH2CHCH)", "formula": "IrC3H4", "covered_by": "Cl*, 4 in the cell, or 2.5 a nm²", "face": "IrSi(011)", "about": "Part of a network of reactions for the thermal atomic layer deposition of IrSi on itself. The slab was cut from the crystal at rev-vdW-DF2's lattice (a = 5.556, b = 3.295, c = 6.265 Å), and is 7.4 Å thick, with its lowest 50% of atoms held and Si outermost. In rev-vdW-DF2 it had the lowest surface energy, by only 1 to 3%, of 38 endings of 9 low-index faces that aren't polar, each in its smallest cell, at chemical potentials midway between those of the film's equilibria with its two neighbouring solids. In rev-vdW-DF2's tests of this slab with Cl, CO and an adatom, a finer k-mesh than the energies' moved an energy of adsorption by up to 0.03 eV (1.6%), and more held layers by 0.07 eV (4.1%), where the percentages are of those energies' mean size.", "method": "Plane-wave PAW DFT in our DFT code. rev-vdW-DF2 made the structures and vibrations, from starts that learned potentials proposed, and r²SCAN+rVV10, optB88-vdW and RPBE are single points on those structures. optB88-vdW is close kin to rev-vdW-DF2, so their agreement shows little. RPBE has no dispersion, so it binds large fragments too weakly, to the slab and to each other. A star marks what is adsorbed. Energies are electronic, with no zero-point energy unless they say so. PET-MAD ran with D3 dispersion. The slab is Ir48Si48, with its lowest 48 atoms held, in a cell of 1.57 nm² by 25 Å, with a dipole correction. Its k-mesh is 2×2 shifted for structures and 2×2 shifted for energies, which are extrapolated from a Gaussian smearing of 0.2 eV. Each energy had a search for lower electronic states. rev-vdW-DF2's also tested for a magnet, and the other methods have spin only where it found one. In a bond or a structure the slab's atoms are marked (s) and the layer's (l), and z is from the slab's highest atom under the layer alone. Atoms count as bonded within 1.22 times the sum of their covalent radii plus 0.1 Å, and hollows of different stacking aren't told apart. Wavenumbers are with the slab held still, so by the reduced mass the stretch of a bond to one of its atoms is too low, by up to about half where that atom is much the lighter. The layer is held still too, so the stretch of a heavy atom's bond to one of its light atoms can be several times too low. The layer's copies are spectators, and whatever the equation names is added to them. Every structure has that same count, which stay whole on the slab but are arranged anew, and its energy is taken against the layer alone, as its own search arranged it, which needn't be the lowest way. What is added can squeeze the spectators into the rest of a small cell, which can cost more than on a wide face at this coverage. Only a metal atom that is added, bare or in a complex, may bond to spectators, and not if one of its ligands is their like. Any other bond to one counts as another species, and so as another step. Whether such a layer would form, or last at a process's temperature, isn't tested here.", "the_layer_alone_in_rev-vdW-DF2": {"copies_by_their_bonds": {"Cl to 1 Si": 4}}, "known_errors": ["Against 9 binding energies of H, O and small molecules on Ru, Rh and Ir, derived from measurements, the mean absolute error was 0.33 eV (29% of the mean size) in rev-vdW-DF2, 0.49 (43%) in r²SCAN+rVV10, 0.33 (29%) in optB88-vdW and 0.29 (25%) in RPBE. In rev-vdW-DF2, all of them were too strong. RPBE's error is mostly that of NH₃ and two alkanes, which it binds too weakly or not at all. In rev-vdW-DF2, 7 differences between them of over 0.2 eV (0.61 on average) were 25% off, and 100% had the right sign. So rev-vdW-DF2 missed our pass mark (0.2 eV and 25%, with differences under 50% off and 85% right in sign). Trends between faces are barely tested. No measured case had a halogen, a precursor or a large ligand, or was on Mo or a compound.", "In all 26 whole reactions that were checked against tabulated enthalpies (of metal halides, carbonyls and RuO₄), all four methods put the way from the gaseous precursor to the film too far uphill, by a mean 1.6 to 1.9 eV a molecule (47% to 57% of the mean size). Their spread doesn't show this error, and how it's shared among the steps is unknown.", "That check is of clean faces. Among spectators only two values were checked, water's binding among O on Ru and CO's barrier to burning among O on Rh (with 0.44 of a layer, against the measured 0.5), and the mean absolute error was 0.18 eV (20% of the mean size) in rev-vdW-DF2, 0.33 (37%) in r²SCAN+rVV10, 0.18 (21%) in optB88-vdW and 0.27 (30%) in RPBE. These are too few for a pass.", "A lower arrangement may exist. A fragment that is no step's reactant has seldom had such a start.", "Of 161 random states and tops on covered faces, a search twice as long from another seed found one lower by over 0.1 eV for 29 (18%), by 1.12 eV at most, and only a higher one for 25. It found one for 1 of the 2 that had none.", "In 14 random cases with no spin in the narrower cells, VASP's r²SCAN+rVV10 gave the saddles' heights over their two ends within 0.008 eV of this program's on average (1.0% of their mean size), and 0.04 eV at worst."], "search": "The learned potential PET-MAD relaxed 64 starts, and then 48 changes to the lowest. Another learned potential relaxed the lowest again. DFT relaxed 5 of the proposed structures.", "reaction": "Ir(solid) + 3 CH4(g) → Ir(CH2CHCH)* + 4 H2(g)", "its_energy_eV": {"covered": {"rev-vdW-DF2": 3.15, "r²SCAN+rVV10": 3.35, "optB88-vdW": 3.18, "RPBE": 4.19, "range": "1.04 eV, 30% of their mean size (0.20 eV without RPBE)", "signs": "agree"}, "clean": {"rev-vdW-DF2": 3.23, "r²SCAN+rVV10": 3.39, "optB88-vdW": 3.32, "RPBE": 4.19}}, "rise_from_the_clean_face_eV": {"rev-vdW-DF2": -0.08, "r²SCAN+rVV10": -0.05, "optB88-vdW": -0.14, "RPBE": 0.0, "range": "0.14 eV, of values near zero (0.09 eV without RPBE)", "signs": "too near zero to tell"}, "in_rev-vdW-DF2": {"bonded": "Ir to 4 Ir and 2 Si; C to 1 Ir and 1 Si", "bonded_on_the_clean_face": "Ir to 4 Ir and 2 Si; C to 1 Ir and 1 Si", "bonds_to_the_slab_Å": {"Ir1–Si(s)": [2.29, 2.46], "Ir1–Ir(s)": [2.65, 2.74, 2.86, 3.01], "C2–Si(s)": [1.88], "C2–Ir(s)": [2.17]}, "own_bonds_Å": {"C2–H3": 1.1, "Ir1–C4": 2.41, "C2–C4": 1.46, "C4–H5": 1.1, "Ir1–C6": 2.16, "C4–C6": 1.43, "C6–H7": 1.1, "C6–H8": 1.09}, "bader_charge_e": -1.21, "bader_charges_e": {"Ir1": -0.47, "C2": -0.77, "H3": 0.05, "C4": -0.06, "H5": 0.04, "C6": -0.11, "H7": 0.05, "H8": 0.06}, "work_function_eV": {"the_layer_alone": 5.69, "with_it": 5.37}, "wavenumbers_cm-1": "102 124 137 148 250 287 340 409 493 637 759 866 926 945 967 1119 1174 1236 1361 1440 2933 2999 3027 3090", "to_the_nearest_spectators_Å": ["H8–Cl(l) 2.83", "Ir1–Cl(l) 4.51", "Ir1–Cl(l) 4.68"], "structure_Å": "Ir1 0.00 0.00 0.64; C2 2.77 1.46 1.02; H3 2.33 2.47 1.03; C4 2.00 0.55 1.87; H5 2.45 -0.39 2.18; C6 0.75 0.96 2.43; H7 0.35 0.38 3.27; H8 0.51 2.02 2.45; Si(s) 0.05 0.03 -1.82; Ir(s) 0.78 -2.19 -1.03; Ir(s) 0.24 2.39 -1.17; Ir(s) 2.27 0.43 -0.83; Ir(s) -1.84 -1.20 -0.85; Si(s) -1.80 1.29 0.06; Si(s) 4.37 1.58 0.03; Cl(l) -0.43 4.66 2.06; Cl(l) 0.43 -4.25 2.10; Cl(l) -4.26 -1.30 2.08"}, "run_times": ["a search for a fragment's layers with the learned potential PET-MAD (120 atoms): 4,595 s on 16 vCPUs (AMD EPYC).", "anneals by molecular dynamics, and relaxations with a learned potential, and not DFT (100 atoms): 100 s on one shared H100.", "relaxations with a learned potential, and not DFT, 2 runs (100 to 108 atoms): 1 s each on one shared H100.", "rev-vdW-DF2 relaxation of a slab in our DFT code, 10 runs (100 to 108 atoms): 99 to 735 s each on 16 vCPUs (AMD EPYC, Intel Xeon).", "rev-vdW-DF2 single point on a slab in our DFT code, with a search for lower electronic states, 4 runs (100 to 108 atoms): 38 to 862 s each on 16 vCPUs (AMD EPYC, Intel Xeon).", "a search for a fragment's poses with the learned potential PET-MAD (104 atoms): 576 s on 16 vCPUs (Intel Xeon).", "a search for a fragment's poses among spectators with the learned potential PET-MAD (108 atoms): 484 s on 16 vCPUs (Intel Xeon).", "r²SCAN+rVV10 single point on a slab in our DFT code, with a search for lower electronic states, 2 runs (100 to 108 atoms): 235 to 526 s each on 16 vCPUs (Intel Xeon).", "optB88-vdW single point on a slab in our DFT code, with a search for lower electronic states, 2 runs (100 to 108 atoms): 48 to 58 s each on 16 vCPUs (AMD EPYC).", "RPBE single point on a slab in our DFT code, with a search for lower electronic states, 2 runs (100 to 108 atoms): 24 to 53 s each on 16 vCPUs (AMD EPYC, Intel Xeon).", "rev-vdW-DF2 force constants of an adsorbate by finite differences in our DFT code, 2 runs (108 atoms): 468 to 1,901 s each on 16 vCPUs (AMD EPYC, Intel Xeon)."]}